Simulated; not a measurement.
{"formula": "Sr2Pa(SH)S4", "space_group": "Cmc2_1", "property": "effective masses", "method": {"name": "r²SCAN without spin–orbit coupling or phonons, as the bare bands' conductivity masses, averaged over each edge's carriers at 300 K", "program": "The DFT code and BoltzTraP2 26.3.1"}, "notes": ["A carrier's mass is the harmonic mean over directions.", "The distance to the next band is the least at one k-point, among the states within 0.1 eV of the edge.", "Values are capped at 50 mₑ. A heavier mass is only rough, and the interpolation's noise can make it far too light.", "In reality an actinide's 5f bands are much changed by spin–orbit coupling and by correlation, which are left out, so the figures for any edge that is made of them are only a rough guide.", "Coordinates of k are in the reciprocal axes of the conventional cell.", "The remaining notes are on the crystal's structure and ground state.", "Few compounds of Pa have been made, so a missing competing phase is likelier than usual.", "The gap in r²SCAN is typically 20 to 30% too narrow, by our tests.", "With spin–orbit coupling a gap in r²SCAN is usually too narrow, so it needn't be nearer the real one than the gap without."], "caution": "Some of these results are doubtful; see the notes after them.", "structure": {"cell": {"a": 4.117, "b": 17.076, "c": 12.152}, "sites": [["Sr", "4a", 0, 0.1068, 0], ["Sr", "4a", 0, 0.1245, 0.3579], ["Pa", "4a", 0, 0.1955, 0.664], ["H", "4a", 0, 0.4728, 0.2934], ["S", "4a", 0, 0.0538, 0.6276], ["S", "4a", 0, 0.2891, 0.0178], ["S", "4a", 0, 0.3059, 0.3093], ["S", "4a", 0, 0.3507, 0.6739], ["S", "4a", 0, 0.4992, 0.8974]], "relaxed_in": "r²SCAN", "starting_structure": "a calculated one from the Alexandria database"}, "values": {"electron_mass_mₑ": 11, "electron_masses_by_direction_mₑ": {"along a": 5.4, "along c": 12, "along b": "over 50"}, "electron_density_of_states_mass_mₑ": 18, "effective_density_of_conduction_states_at_300_K_per_cm3": 1.9e+21, "conduction_bottom_at": "near k = (0.39, 1, 0)", "distance_to_the_next_conduction_band_eV": 0.0, "hole_mass_mₑ": 2.9, "hole_masses_by_direction_mₑ": {"along a": 1.4, "along c": 3.9, "along b": 14}, "hole_density_of_states_mass_mₑ": 3.0, "effective_density_of_valence_states_at_300_K_per_cm3": 1.3e+20, "valence_top_at": "Γ", "distance_to_the_next_valence_band_eV": 0.0}, "ground_state": {"method": "r²SCAN", "program": "dft", "energy_above_hull_meV_per_atom": 0, "magnetic_order": "none"}, "notes_on_the_results": {"notes": ["Electrons, whose edge lies at a point near k = (0.39, 1, 0): 5.43 mₑ along a, 11.8 along c and 560 along b, with a harmonic mean of 11.1. Their density-of-states mass, with all bands and valleys, is 17.8 mₑ. At the edge's own wavevector, the next band lies 0.08 eV higher. Among the states within 0.1 eV of the edge, that vertical distance falls to zero.", "HSE06 puts the conduction bottom at zone-boundary point k = (0, 1, 0), so the electrons' masses may differ from these."], "on_the_method": {"known_error": "We have no test on bands as narrow as its electrons', whose masses depend strongly on the functional, and whose real carriers often hop as small polarons."}}, "run_times": {"this_property": ["r²SCAN single point with band energies, 5 runs (18 atoms, 24 k-points): from 22 s (bands at 34 k-points) to 73 s (bands at 320 k-points) on 16 vCPUs (Intel Xeon), summing to 3.7 min.", "r²SCAN single point with band energies (18 atoms, 24 k-points, bands at 1 k-point): 22 s on 4 vCPUs (Intel Xeon).", "BoltzTraP2, band interpolation and Boltzmann transport (18 atoms, 12 bands, 347 irreducible k-points): 4 s on 4 vCPUs (AMD EPYC).", "Together these used 61 vCPU-minutes."]}}